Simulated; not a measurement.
{"formula": "NpBr4", "space_group": "P2/c", "property": "magnetic ground state among collinear orders", "method": {"name": "r²SCAN+rVV10", "program": "dft", "known_error": "On compounds of Ce, Yb and the actinides in our tests, it told rightly whether a magnet has a net moment or is an antiferromagnet in 29 of 41, and gave moments to 30 of 43 that have no magnetic order."}, "notes": ["The moments are spins alone, and a site's is that within a sphere whose radius is about 0.4 of its atom's shortest bond.", "A label such as Br1 counts that element's sites, in the structure's order.", "A partly filled 5f shell has several states in r²SCAN, and a calculation can end in one that is up to 0.1 eV per atom above the lowest, with another gap and another ranking of the magnetic orders.", "The moments on neptunium are the spins alone, without the orbital moment, which opposes the spin and is usually as large or larger. The real moments on neptunium, and their order, may be quite different, or they may vanish.", "r²SCAN puts the filled 5f levels of neptunium too high and the empty ones too low, so the real gap may be much wider than r²SCAN's, as it was by 1.5 to 2 eV in our tests of three dioxides."], "caution": "Some of these results are doubtful; see the notes after them.", "structure": {"cell": {"a": 6.871, "b": 7.779, "c": 7.048, "beta": 111.43}, "sites": [["Np", "2e", 0, 0.1548, 0.25], ["Br", "4g", 0.2425, 0.1171, 0.0017], ["Br", "4g", 0.2602, 0.3802, 0.4923]], "relaxed_in": "r²SCAN+rVV10", "starting_structure": "a calculated one from the Open Quantum Materials Database"}, "values": {"magnetic_order": "ferromagnetic", "kind_of_order_is_decided_in_this_method": false, "net_moment_μB_per_formula_unit": 3.0, "magnetisation_T": 0.2, "site_moments_μB": {"Np": 2.92, "Br1": -0.04, "Br2": -0.05}, "list_of_orders": [{"order": "spins opposed in none of the Np–Np pairs at 4.27 Å, all at 6.42 Å and none at 6.87 Å", "energy_meV_per_magnetic_atom": -116}, {"order": "spins opposed in half of the Np–Np pairs at 4.27 Å, half at 6.42 Å and all at 6.87 Å", "energy_meV_per_magnetic_atom": -113}, {"order": "spins opposed in none of the Np–Np pairs at 4.27 Å, none at 6.42 Å and all at 6.87 Å", "energy_meV_per_magnetic_atom": -0.2}, {"order": "spins opposed in none of the Np–Np pairs at 4.27 Å, all at 6.42 Å and all at 6.87 Å", "energy_meV_per_magnetic_atom": -0.1}, {"order": "parallel spins", "energy_meV_per_magnetic_atom": 0}, {"order": "spins opposed in all of the Np–Np pairs at 4.27 Å, none at 6.42 Å and none at 6.87 Å", "energy_meV_per_magnetic_atom": 2.3}]}, "ground_state": {"method": "r²SCAN+rVV10", "program": "dft", "energy_above_hull_meV_per_atom": 15}, "notes_on_the_results": {"notes": ["By their coarse meshes of k-points, the list's energies can be several meV off.", "The crystal lies 15 meV per atom above another structure of this formula, one built by analogy with a form of ThBr₄, in space group I4_1/a.", "The magnetic order is undecided, since the lowest states are too close to rank with confidence. One of them has opposed spins and no net moment, and the values are for another.", "This is the lowest state found from 16 collinear starts. The list's distances and energies, per Np, are from rougher runs with fewer k-points, on the structure relaxed from parallel spins. With the full k-points, and relaxed only where that promised a gain, the best other state lies 0.1 meV per Np higher. The gap depends on the order: in r²SCAN+rVV10 and on the same k-points, another state, with opposed spins and no net moment, has a gap that is 0.13 eV wider. The list leaves out further states, from +2.5 up.", "The rougher runs and the final ones disagree by far more than their k-points explain, so they probably reached different fillings of the orbitals. So the differences from parallel spins in the list aren't couplings of the spins, and the order is in doubt.", "Its bands and formation energy have no values with spin–orbit coupling, since the further runs for that didn't find the crystal's gap again, even without the coupling.", "The sizes of their spin moments in μB with the coupling, and in brackets without it, are: Np 2.76 (2.92), net 2.87 (3.00) per formula unit."]}}